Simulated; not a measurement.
{"formula": "VMoO2", "space_group": "Pc", "property": "core-level shift in X-ray photoemission", "of": {"line": "V 2p", "reference": "vanadium, in space group 229"}, "method": {"name": "r²SCAN without a U or spin–orbit coupling, with a core electron lifted to the Fermi level on one atom in a supercell of 64 atoms, and the valence electrons relaxed (ΔSCF). Our own script subtracts the reference crystal's result", "program": "VASP 6.6.1", "known_error": "Our only tests on magnets were ten lines of Fe, Co, Ni, NiO, Co₃Sn₂S₂, CuBi₂O₄ and VN (to which r²SCAN gives moments), of which divalent Cu's lay 1.5 eV below the measured one, and the others from 0.7 below to 0.4 above, while in ionic oxides without moments most lines were about 1 eV too high."}, "notes": ["A positive shift is a higher binding energy than the reference's. The initial-state part is from the level's depth in the ground state, and the screening part is positive where the hole is screened less well than in the reference. Satellites, vibrations and surfaces are left out.", "The level's depth is from the crystal's own cell, and the screening part from two runs of the supercell with the same settings, with the hole and without. There the hole's atom is a species of its own, and the others may have softer PAW files.", "The reference was calculated at its measured structure.", "The remaining notes are on the crystal's structure and ground state.", "In r²SCAN+U, our DFT code puts Mo₂O₃, of which our lists have no measured sample, 0.2 eV per Mo below a mixture of Mo and MoO₂, with the metal at its fitted energy. VASP, whose U acts on other orbitals, puts it 0.1 eV above. So the energy of a reaction in which trivalent Mo changes its valence is unsure by a few tenths of an eV per Mo, which can bear on the energy above the hull.", "The gap in r²SCAN+U may be too narrow, but a U on Mo or W can also open a gap in a crystal that is really a metal.", "r²SCAN+U can choose the wrong magnetic order, or give one to a crystal that really has none.", "With a U, an order of the d orbitals can distort a crystal far more than it really does."], "caution": "Some of these results are doubtful; see the notes after them.", "values": {"binding_energy_from_the_fermi_level_eV": 512.18, "binding_energy_shift_eV": 0.08, "initial_state_part_eV": 0.59, "screening_part_eV": -0.51, "counted_from": "the Fermi level", "reference_counted_from": "the Fermi level"}, "structure": {"cell": {"a": 6.547, "b": 3.053, "c": 5.258, "beta": 106.36}, "sites": [["V", "2a", 0, 0.2474, 0], ["Mo", "2a", 0.4992, 0.2992, 0.5022], ["O", "2a", 0.162, 0.2367, 0.3845], ["O", "2a", 0.837, 0.2738, 0.6134]], "relaxed_in": "r²SCAN+U (U = 1 eV on V and 2.7 eV on Mo)", "starting_structure": "a calculated one from the Alexandria database"}, "ground_state": {"method": "r²SCAN+U", "program": "our DFT code", "energy_above_hull_meV_per_atom": 243, "magnetic_order": "antiferromagnetic"}, "notes_on_the_results": {"notes": ["The spins were started in the crystal's antiferromagnetic order, but without its U. The reference, vanadium, is calculated with no moments allowed, so any shift includes what the moments themselves do. The calculated moment on V, if it is real, would split the line into a multiplet. That is left out, since the level is averaged over both spins, so a spectrum's tallest peak may lie elsewhere. The hole changes its atom's valence moment from 1.5 to 2.5 μB. A real line then has satellites, and this is the energy of its best screened part.", "A magnetic oxide or halide that has no gap here may be a false metal, whose orbitals can rearrange throughout the supercell once the hole lowers the symmetry, and so make the hole too cheap. A cell of 32 atoms gives the same cost within 0.1 eV, which shows no sign of such a rearrangement. It doesn't tell whether the real crystal has a gap.", "Its ground state has a gap, but any that it has in VASP's r²SCAN is too narrow to be told from none on this mesh, so it is treated as a metal.", "The remaining notes are on the crystal's structure and ground state.", "The crystal's relaxation began in space group R-3m with 4 atoms in the primitive cell, and didn't keep that symmetry.", "The lowest calculated mixture of competing phases rests on the fitted energy of Mo, with which that metal's compounds are usually off by 0.1 eV for each of its atoms, and seldom by over 0.3. Alloys and other metal-rich compounds of Mo are left out in r²SCAN+U, and one of them might lower the mixture.", "A U works against bonds between atoms of Mo or W, and favours moments in their place: in our tests with r²SCAN, it removed the pairs of MoO₂'s measured structure, and took the real La₂Mo₂O₇ from 9 to 67 meV per atom above the hull. Here such atoms have moments and lie near enough to bond, so those moments, the structure and any gap may be false, and the crystal may seem more stable than it is."]}, "run_times": {"this_property": ["VASP, r²SCAN ground state with its core levels, 2 runs: 14 s (1 atom, 25×25×25 k-mesh) and 2.0 h (16 atoms, 1,568 k-points, spin-polarised) on 16 vCPUs (AMD EPYC).", "VASP, r²SCAN ΔSCF core-level binding energy from a ground state and a core-hole run, 3 runs: from 2.9 min (27 atoms, 4×4×4 k-mesh) to 90 min (64 atoms, 30 k-points, spin-polarised) on 16 vCPUs (AMD EPYC), summing to 2.2 h.", "Together these used 67 vCPU-hours.", "Its runs, timed or not, include those on its reference."]}}